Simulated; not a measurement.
{"formula": "Cd2Zn2Te3Se", "space_group": "C2", "property": "Raman spectrum", "method": {"name": "harmonic modes at Γ, from force constants by displacements in r²SCAN+rVV10, and Born charges and Raman tensors by perturbation theory in r²SCAN, with Placzek's formula for a powder's areas at 532 nm and 300 K, off resonance", "program": "The DFT code, with our own scripts for the modes, their symmetries and their areas", "known_error": "In our tests on 40 insulators, half of 110 measured Raman lines were met within 1.4%, and nine in ten within 7%; the line of largest area was the one that is measured strongest in 8 of 10 crystals (whose spectra we took from memory), and no efficiency was set against a measured one."}, "notes": ["Strongest means of largest area. Widths aren't calculated, and a narrow line may stand taller.", "Only a few kinds of bond are examined in naming a mode's motion, so it may also stretch others.", "Stability away from Γ wasn't calculated.", "The values leave out spin–orbit coupling.", "The remaining notes are on the crystal's structure and ground state.", "The gap in r²SCAN+rVV10 is typically 20 to 30% too narrow, by our tests.", "With spin–orbit coupling a gap in r²SCAN+rVV10 is usually too narrow, so it needn't be nearer the real one than the gap without."], "caution": "Some of these results are doubtful; see the notes after them.", "structure": {"cell": {"a": 13.68, "b": 6.223, "c": 6.215, "beta": 116.54}, "sites": [["Cd", "4c", 0.1208, 0, 0.8609], ["Zn", "4c", 0.12, 0.4766, 0.3829], ["Te", "2a", 0, 0.711, 0], ["Te", "4c", 0.2501, 0.2364, 0.2751], ["Se", "2b", 0, 0.2624, 0.5]], "relaxed_in": "r²SCAN+rVV10", "starting_structure": "a calculated one from the Open Quantum Materials Database"}, "values": {"lines_allowed_by_symmetry": 21, "strongest_line_cm-1": 57, "strongest_line_percent_of_area": 40, "strongest_line_efficiency_1e-9_per_cm_per_sr": 400, "total_efficiency_1e-9_per_cm_per_sr": 1000, "lines": [{"frequency_cm-1": 42, "symmetry": "B", "area_percent_of_strongest": null, "kinetic_energy_and_motion": "Cd 50%, Te 33%"}, {"frequency_cm-1": 42, "symmetry": "A", "area_percent_of_strongest": null, "kinetic_energy_and_motion": "Cd 49%, Te 35%"}, {"frequency_cm-1": 56, "symmetry": "A", "area_percent_of_strongest": 12, "kinetic_energy_and_motion": "Cd 51%, Te 26%, Zn 17%"}, {"frequency_cm-1": 57, "symmetry": "B", "area_percent_of_strongest": 100, "kinetic_energy_and_motion": "Cd 37%, Te 30%, Zn 27%"}, {"frequency_cm-1": 67, "symmetry": "A", "area_percent_of_strongest": 5, "kinetic_energy_and_motion": "Te 47%, Zn 34%, Cd 18%"}, {"frequency_cm-1": 68, "symmetry": "B", "area_percent_of_strongest": 15, "kinetic_energy_and_motion": "Zn 39%, Te 28%, Cd 18%"}, {"frequency_cm-1": 135, "symmetry": "A", "area_percent_of_strongest": 45, "kinetic_energy_and_motion": "Te 60%, Cd 33%"}, {"frequency_cm-1": 135, "symmetry": "B", "area_percent_of_strongest": 16, "kinetic_energy_and_motion": "Te 78%"}, {"frequency_cm-1": 139, "symmetry": "B", "area_percent_of_strongest": 2, "kinetic_energy_and_motion": "Cd 59%, Te 21%, Zn 18%"}, {"frequency_cm-1": 140, "symmetry": "A", "area_percent_of_strongest": 4, "kinetic_energy_and_motion": "Te 36%, Cd 33%, Zn 19%"}, {"frequency_cm-1": 146, "symmetry": "B", "area_percent_of_strongest": 2, "kinetic_energy_and_motion": "Te 63%, Cd 28%"}, {"frequency_cm-1": 149, "symmetry": "B", "area_percent_of_strongest": 1, "kinetic_energy_and_motion": "Te 70%"}, {"frequency_cm-1": 154, "symmetry": "A", "area_percent_of_strongest": 12, "kinetic_energy_and_motion": "Cd 44%, Te 44%"}, {"frequency_cm-1": 156, "symmetry": "A", "area_percent_of_strongest": 11, "kinetic_energy_and_motion": "Cd 41%, Te 25%, Zn 25%"}, {"frequency_cm-1": 171, "symmetry": "B", "area_percent_of_strongest": 2, "kinetic_energy_and_motion": "Se 46%, Zn 24%, Cd 19%"}, {"frequency_cm-1": 172, "symmetry": "B", "area_percent_of_strongest": "<1", "kinetic_energy_and_motion": "Zn 63%, Te 34%; stretches Zn–Te"}, {"frequency_cm-1": 172, "symmetry": "A", "area_percent_of_strongest": 1, "kinetic_energy_and_motion": "Zn 64%, Te 27%; stretches Zn–Te"}, {"frequency_cm-1": 177, "symmetry": "A", "area_percent_of_strongest": 3, "kinetic_energy_and_motion": "Zn 55%, Te 45%; stretches Zn–Te"}, {"frequency_cm-1": 178, "symmetry": "B", "area_percent_of_strongest": 1, "kinetic_energy_and_motion": "Te 34%, Zn 32%, Se 27%; stretches Zn–Te"}, {"frequency_cm-1": 195, "symmetry": "A", "area_percent_of_strongest": 10, "kinetic_energy_and_motion": "Zn 47%, Se 43%; stretches Zn–Se"}, {"frequency_cm-1": 203, "symmetry": "B", "area_percent_of_strongest": 8, "kinetic_energy_and_motion": "Se 53%, Zn 41%; stretches Zn–Se"}], "optical_modes_by_where_symmetry_allows_them": {"Raman and infrared": "10A + 11B"}, "mean_electronic_permittivity": 7.46}, "ground_state": {"method": "r²SCAN+rVV10", "program": "dft", "energy_above_hull_meV_per_atom": 23, "magnetic_order": "none"}, "notes_on_the_results": {"notes": ["Its lines under 50 cm⁻¹ aren't counted among the strongest, in the shares or in the efficiencies. They lie close to the laser's own line, and their areas go nearly as the inverse square of an unsure frequency. As calculated, and in percent of the strongest line above 50 cm⁻¹, those areas are under 1 at 42 and 8 at 42 cm⁻¹.", "In the vibration at 57 cm⁻¹, with the largest move of an atom taken as 0.1 Å, the first-order changes of length include −0.02 to +0.02 Å for Zn–Se (2.46 Å long), −0.02 to +0.02 Å for Zn–Te (2.63 to 2.64 Å long), −0.03 to +0.03 Å for Cd–Se (2.67 Å long) and −0.02 to +0.02 Å for Cd–Te (2.80 to 2.83 Å long).", "With a least direct gap of only 1.31 eV in r²SCAN+rVV10, the Raman strengths are rough, and in our test a gap of 1.2 eV gave ZnO the wrong strongest line. They grow fast as a gap narrows, so any error in the gap shows in them, and a laser of 2.33 eV that is near the real gap, or above it, gives other strengths, by resonance.", "Polar modes are given at their transverse frequencies, with only the Raman area that is scattered within about 15 cm⁻¹ of those. Their longitudinal and oblique waves scatter at other frequencies, up to 219 cm⁻¹, and are left out of the lines, the total and the shares."]}, "run_times": {"this_property": ["r²SCAN+rVV10 finite-difference Γ-point phonons with their ground state (8 atoms, 96 k-points): 2.4 min on 16 vCPUs (AMD EPYC).", "r²SCAN DFPT permittivity and Born charges with their ground state (8 atoms, 96 k-points, 320-point k-mesh for the density and further k-points of its own for the field's response): 99 s on 16 vCPUs (AMD EPYC).", "r²SCAN DFPT Raman tensors and χ⁽²⁾ with their ground state (8 atoms, 4×4×4 k-mesh, 9×9×9 k-mesh for the density and further k-points of its own for the field's response): 15 min on 16 vCPUs (AMD EPYC).", "Together these used 5.1 vCPU-hours."]}}